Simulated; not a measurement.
{"formula": "CaScPt2", "space_group": "P4/mmm", "property": "orbital make-up of the electronic states", "method": {"name": "r²SCAN, with Löwdin's projections of the states", "program": "our DFT code", "known_error": "In our tests on 61 crystals, our DFT code and VASP agreed within 0.05 eV on a centre and 1 point on a share nine times in ten, but another choice of orbitals often changes a share by 10 to 60% of itself, and typically moves a centre by 0.1 eV, or by 0.3 for an early metal's d and 0.7 for a metal's p."}, "notes": ["Our DFT code projects the states on free atoms' orbitals, made orthogonal by Löwdin's method, and our own script averages over energy, so counts and shares are approximate.", "A shell's centre is the mean energy of the middle 80% of its filled states, over all its element's atoms, and its marks are the means around their 10% and 90% points. Its count includes its share of the bonds, so a formally empty shell has one too.", "Energies are from the Fermi level, and states are counted down to −12 eV, or −17 for Sc 3d. A shell may have gaps between its marks, so its centre is a mean and needn't be a level. Weight in a distant band can pull a mark far out, and the centre too.", "Densities of states are of both spins, and are converged to about 5%, except beside narrow peaks and in dips. Those at the Fermi level are averaged over about 0.1 eV, so beside a steep edge they take in its tail.", "The rest of the states lies in shells that aren't named, such as most elements' outer s, or in no orbital, as between the atoms. Most metals' empty p shells aren't projected on, so their neighbours' counts and shares take in part of that weight.", "The empty d shell of Ca is projected on for the shares, and not for the counts.", "The d shells of Ca and Sc are wide enough to take in part of the neighbours' states, so their weight in the filled states and at the Fermi level can be too high.", "These states are calculated without spin–orbit coupling, which would split Pt 5d."], "values": {"filled_shells": {"Sc 3d": {"electrons_per_atom": 1.8, "centre_eV": -3.14, "lower_mark_eV": -4.9, "upper_mark_eV": -0.4}, "Pt 5d": {"electrons_per_atom": 9.2, "centre_eV": -3.35, "lower_mark_eV": -4.6, "upper_mark_eV": -2.1}}, "states_at_the_fermi_level_per_eV_per_atom": 0.44, "mean_states_per_eV_per_atom_in_ranges_from_the_fermi_level": {"−1.5 to 0 eV": 0.36, "−0.3 to 0 eV": 0.43, "0 to 0.3 eV": 0.51, "0 to 1.5 eV": 0.58}, "shares_at_the_fermi_level_percent": {"Sc 3d": 30, "Pt 5d": 18, "Ca 3d": 18, "the rest": 34}, "states_at_the_fermi_level_per_eV_per_atom_of_its_element": {"Ca 3d": 0.31, "Sc 3d": 0.53, "Pt 5d": 0.16}}, "structure": {"cell": {"a": 3.325, "c": 6.985}, "sites": [["Ca", "1a", 0, 0, 0], ["Sc", "1b", 0, 0, 0.5], ["Pt", "2h", 0.5, 0.5, 0.284]], "relaxed_in": "r²SCAN", "starting_structure": "a calculated one from the Alexandria database"}, "ground_state": {"method": "r²SCAN", "program": "our DFT code", "energy_above_hull_meV_per_atom": 0, "magnetic_order": "none"}, "notes_on_the_results": {"notes": ["Within 1.5 eV of the Fermi level the density of states, per eV and atom and averaged over about 0.1 eV, is highest (0.81) at the upper end of that range. Within 1.5 eV of the Fermi level it is lowest (0.21) at −0.65 eV."]}, "run_times": {"this_property": ["Our DFT code, r²SCAN single point with density of states, 2 runs (4 atoms, 605 k-points, 4,000-point k-mesh for the density of states): 19 to 21 s each on 4 vCPUs (AMD EPYC).", "Of these, the runs added for the analysis of the shells (methods run: r²SCAN) used 76 vCPU-seconds.", "Of these, the runs added for the analysis of the Fermi level (methods run: r²SCAN) used 84 vCPU-seconds.", "A calculation may also rest on runs that weren't added for it."]}}